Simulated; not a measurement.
{"formula": "Cs2Ce2S5", "space_group": "Cmce", "property": "effective masses", "method": {"name": "r²SCAN+rVV10 without spin–orbit coupling or phonons, as the bare bands' conductivity masses, averaged over each edge's carriers at 300 K", "program": "The DFT code and BoltzTraP2 26.3.1"}, "notes": ["A carrier's mass is the harmonic mean over directions.", "The distance to the next band is the least at one k-point, among the states within 0.1 eV of the edge.", "A density-of-states mass gives the effective density of states at 300 K, and can lie under the conductivity mass where a band isn't parabolic.", "Values are capped at 50 mₑ. A heavier mass is only rough, and the interpolation's noise can make it far too light.", "Coordinates of k are in the reciprocal axes of the conventional cell.", "The remaining notes are on the crystal's structure and ground state.", "r²SCAN leaves the 4f electron of trivalent Ce at the Fermi level, which can make an insulator a metal. A partly filled 4f shell has several states in r²SCAN, and a calculation can end in one that is up to 0.1 eV per atom above the lowest."], "caution": "Some of these results are doubtful; see the notes after them.", "values": {"electron_mass_mₑ": 21, "electron_masses_by_direction_mₑ": {"along b": 14, "along c": 14, "along a": "over 50"}, "electron_density_of_states_mass_mₑ": 12, "effective_density_of_conduction_states_at_300_K_per_cm3": 1.1e+21, "conduction_bottom_at": "zone-boundary point k = (1, 0, 0)", "distance_to_the_next_conduction_band_eV": 0.0, "hole_mass_mₑ": 1.8, "hole_masses_by_direction_mₑ": {"along c": 1.2, "along b": 1.2, "along a": "over 50"}, "hole_density_of_states_mass_mₑ": 4.6, "effective_density_of_valence_states_at_300_K_per_cm3": 2.5e+20, "valence_top_at": "Γ", "distance_to_the_next_valence_band_eV": 0.0}, "structure": {"cell": {"a": 16.695, "b": 7.744, "c": 7.751}, "sites": [["Cs", "8d", 0.2087, 0, 0], ["Ce", "8f", 0, 0.1659, 0.3341], ["S", "4a", 0, 0, 0], ["S", "16g", 0.1028, 0.1436, 0.6435]], "relaxed_in": "r²SCAN+rVV10", "starting_structure": "a calculated one from the Alexandria database"}, "ground_state": {"method": "r²SCAN+rVV10", "program": "dft", "energy_above_hull_meV_per_atom": 24, "magnetic_order": "none"}, "notes_on_the_results": {"notes": ["The conduction band comes within 0.02 eV of its bottom at Γ too.", "Electrons, whose edge lies at the zone-boundary point k = (1, 0, 0): 13.7 mₑ along b, 14.1 along c and 1700 along a, with a harmonic mean of 20.8. Their band comes within 0.02 eV of that edge at Γ, where the gap counts as direct. Their density-of-states mass, with all bands and valleys, is 12.3 mₑ. At the edge's own wavevector, the next band lies 0.06 eV higher. Among the states within 0.1 eV of the edge, that vertical distance falls to zero.", "Holes, whose edge lies at Γ: 1.25 mₑ along c, 1.25 along b and 51 along a, with a harmonic mean of 1.85. Their density-of-states mass, with all bands and valleys, is 4.61 mₑ. At the edge's own wavevector, the next band lies 0.01 eV lower. Among the states within 0.1 eV of the edge, that vertical distance falls to zero.", "The gap of these bands, 0.71 eV, is well under HSE06's with spin–orbit coupling, 1.29, so their edges may be other states than the real ones, or have other shapes.", "The conduction band may be cerium's 4f, which r²SCAN misplaces.", "The remaining notes are on the crystal's structure and ground state.", "At its size, the gap in r²SCAN+rVV10 is typically 20 to 40% too narrow, by our tests, and can be under half the real one.", "Its Ce comes out tetravalent, with no moment, which is doubtful in a compound without N, O, F or Cl: in our tests Ce was trivalent in all 30 such compounds that had a gap and a measured structure, though most of their formulas ask for that. So the real crystal, if it exists, may have moments on Ce, and then a narrower gap or none, whatever the method's usual error."], "on_the_method": {"known_error": "We have no test on bands as narrow as its electrons', whose masses depend strongly on the functional, and whose real carriers often hop as small polarons."}}, "run_times": {"this_property": ["r²SCAN+rVV10 single point with band energies, 6 runs (18 atoms, 48 k-points): from 12 s (bands at 27 k-points) to 73 s (bands at 320 k-points) on 16 vCPUs, summing to 3.9 min.", "BoltzTraP2, band interpolation and Boltzmann transport (18 atoms, 28 bands, 480 irreducible k-points): 19 s on 4 vCPUs (AMD EPYC).", "Together these used 63 vCPU-minutes."]}}